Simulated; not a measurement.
{"formula": "Al2Mo3O12", "space_group": "Pbcn", "property": "spin–orbit splittings at the band edges", "method": {"name": "r²SCAN with spin–orbit coupling", "program": "dft", "known_error": "In our tests on 11 semiconductors with no atom heavier than tellurium, r²SCAN's split-off energies were typically 5% under the measured ones (in Carrier and Wei, arXiv:cond-mat/0403409), while its gaps are usually too narrow, and its spin splittings have had only one test against measurement (Sakano et al., arXiv:1205.3005)."}, "notes": ["The bands, and so the gap, were made self-consistent with spin–orbit coupling, with no atom moved.", "The crystal has an inversion, which with time reversal keeps every level twofold, so no band's spins are split.", "Coordinates of k are in the reciprocal axes of the conventional cell.", "The remaining notes are on the crystal's structure and ground state.", "In a wide-gap oxide of Ti, V, Nb, Ta, Mo or W, the gap in r²SCAN is typically 0 to 15% below the measured edge of absorption, by our tests."], "structure": {"cell": {"a": 12.541, "b": 9.048, "c": 9.13}, "sites": [["Al", "8d", 0.1195, 0.2502, 0.0356], ["Mo", "4c", 0, 0.5242, 0.25], ["Mo", "8d", 0.1452, 0.1019, 0.3799], ["O", "8d", 0.0208, 0.1796, 0.4239], ["O", "8d", 0.0628, 0.3652, 0.8825], ["O", "8d", 0.0965, 0.4102, 0.1667], ["O", "8d", 0.1401, 0.0906, 0.9069], ["O", "8d", 0.1722, 0.1365, 0.1935], ["O", "8d", 0.2439, 0.1802, 0.4929]], "relaxed_in": "r²SCAN", "starting_structure": "a calculated one from the Materials Project"}, "values": {"r²SCAN_gap_without_the_coupling_eV": 4.22, "r²SCAN_gap_with_the_coupling_eV": 4.22, "valence_top_at": "Γ", "conduction_bottom_at": "near k = (0, 0.42, 0)", "valence_spin_splitting_meV": 0, "valence_spin_splitting_coefficient_α_eV_Å": 0, "conduction_spin_splitting_meV": 0, "conduction_spin_splitting_coefficient_α_eV_Å": 0}, "ground_state": {"method": "r²SCAN", "program": "dft", "energy_above_hull_meV_per_atom": 0, "magnetic_order": "none"}, "notes_on_the_results": {"notes": ["Without the coupling, neither edge is a threefold level that lies clear of the other bands, so no split-off energy is given."]}, "run_times": {"this_property": ["r²SCAN+SOC single point with band energies (68 atoms, 8 k-points, with a search for the band edges over many further k-points): 76 s on 16 vCPUs (AMD EPYC)."]}}